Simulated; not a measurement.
{"formula": "KAl3(SO4)2(OH)6", "space_group": "R-3m", "property": "relaxed structure and ground state", "method": {"name": "r²SCAN0", "program": "dft", "in_general": "The crystal is relaxed with density functional theory in a plane-wave PAW code, using r²SCAN0, a hybrid of r²SCAN with a quarter of exact exchange, with spin. DFT starts from a learned potential's guess (PET-MAD or PET-OMat) where that lies near the starting structure, and from the starting structure too where the guess goes far. A few collinear magnetic orders are tried wherever a moment survives, and the relaxation keeps the starting symmetry unless such an order lowers it. All this is at 0 K, for perfectly ordered crystals, without zero-point energy, spin–orbit coupling, a Hubbard U or long-range dispersion forces. Here r²SCAN relaxes each crystal first and searches its magnetic orders. r²SCAN0 then relaxes it again on a coarser k-mesh, and its energy is corrected to the usual mesh by the change that r²SCAN shows between the two. In HSE06, where we tested it, that leaves an error of about 2 meV per atom in an insulator, and up to 20 in a metal. Where both functionals give a crystal no moments and a gap of over 0.15 eV, and r²SCAN shows that the coarser mesh displaces its structure, that is corrected in the same way."}, "structure": {"cell": {"a": 6.952, "c": 17.198}, "sites": [["K", "3a", 0, 0, 0], ["Al", "9d", 0.5, 0, 0.5], ["H", "18h", 0.1375, 0.8625, 0.5537], ["S", "6c", 0, 0, 0.3029], ["O", "6c", 0, 0, 0.3868], ["O", "18h", 0.1147, 0.8853, 0.7266], ["O", "18h", 0.1262, 0.8738, 0.1403]], "relaxed_in": "r²SCAN0", "starting_structure": "a measured one from the Crystallography Open Database", "before_relaxation": {"space_group": "R-3m", "cell": {"a": 7.02, "c": 17.223}, "sites": [["K", "3a", 0, 0, 0], ["Al", "9d", 0.5, 0, 0.5], ["H", "18h", 0.1593, 0.8407, 0.5467], ["S", "6c", 0, 0, 0.3029], ["O", "6c", 0, 0, 0.3871], ["O", "18h", 0.1155, 0.8845, 0.7266], ["O", "18h", 0.1259, 0.8741, 0.1426]]}}, "values": {"volume_Å3_per_atom": 9.23, "density_g_per_cm3": 2.87, "formation_energy_eV_per_atom": -2.047, "band_gap_eV": 9.12, "least_direct_gap_eV": 9.63, "magnetic_order": "none"}, "measured": ["Measured at an unlisted temperature: a = 7.020 Å and c = 17.223 Å (Neues Jahrbuch für Mineralogie, Monatshefte, page 406, 1976; COD 9009284). The relaxed volume is 2.1% smaller. In the measured cell, the relaxed fractional coordinates put every atom but H within 0.04 Å of its measured place, and every H within 0.30 Å. A measured place of H is often rough, above all where it was found with X-rays, which hardly see H and put it too near the atom that it is bonded to."], "notes_on_the_results": {"notes": ["Relaxed KAl₃(SO₄)₂(OH)₆: space group R-3m, 26 atoms in the primitive cell, 9.23 Å³ per atom, 2.87 g/cm³", "Neighbours: K has 12 O (6 at 2.83 and 6 at 2.85 Å) [distorted KO₁₂ icosahedron]. Al has 6 O (4 at 1.87 and 2 at 1.94 Å) [AlO₆ octahedron]. H has 1 O at 0.96 Å, and faces 1 O at 1.95 Å (O–H···O 178°). S has 4 O (1 at 1.44 and 3 at 1.47 Å). O1 has 1 S at 1.44 Å. O2 has 1 S at 1.47 Å, 1 Al at 1.94 Å (S–O–Al 129°) and 1 K at 2.83 Å. O3 has 1 H at 0.96 Å, 2 Al at 1.87 Å (Al–O–Al 137°) and 1 K at 2.85 Å. The shortest Al–Al distance is 3.48 Å and K–Al 3.50 Å.", "DFT ends in this structure both from the starting structure and from a learned potential's guess.", "Formation energy: −2.047 eV per atom, from bcc K (space group Im-3m), fcc Al (space group Fm-3m), H₂ molecules, orthorhombic S₈ (space group Fddd) and O₂ molecules.", "Magnetism: no moments.", "r²SCAN had relaxed the crystal to 9.36 Å³ per atom.", "Band gap (r²SCAN0): 9.12 eV, indirect, from the zone-boundary point k = (0.5, 0, 0.5) to Γ. The least direct gap is 9.63 eV, at Γ. On this structure r²SCAN's gap is 6.69 eV, and its least direct gap is 7.21 eV. Here k is in the reciprocal axes of the conventional cell."]}, "run_times": {"this_calculation": ["r²SCAN single point, 5 runs (26 atoms): from 6 s (16 k-points) to 17 s (50 k-points, spin-polarised) on 4 vCPUs (AMD EPYC), summing to 65 s.", "r²SCAN relaxation (26 atoms, 50 k-points, 6 steps): 12 s on 16 vCPUs (Intel Xeon).", "r²SCAN relaxation (26 atoms, 3×3×3 k-mesh, 10 steps): 23 s on 4 vCPUs (AMD EPYC).", "r²SCAN0 relaxation (26 atoms, 16 k-points, 8 steps): 33 s on 16 vCPUs (AMD EPYC).", "r²SCAN single point with band energies (26 atoms, 50 k-points, bands at 33 k-points): 5 s on 16 vCPUs (AMD EPYC).", "r²SCAN single point with band energies (26 atoms, 50 k-points, bands at 8 k-points): 7 s on 4 vCPUs (AMD EPYC).", "r²SCAN0 single point with band energies (26 atoms, 3×3×3 k-mesh, bands at 1 k-point): 28 s on 16 vCPUs (Intel Xeon).", "Together these used 27 vCPU-minutes."]}}